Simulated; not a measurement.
{"step": "CH3NH* → CH2NH* + H*", "face": "tetragonal MoSi₂(112)", "about": "Part of a network of reactions for the thermal atomic layer deposition of MoSi2 on itself. The slab was cut from the crystal at rev-vdW-DF2's lattice (a = 3.215, c = 7.867 Å), and is 8.3 Å thick, with its lowest 57% of atoms held and Si outermost. In rev-vdW-DF2 it had the lowest surface energy of 19 endings of 9 low-index faces that aren't polar, each in its smallest cell, at chemical potentials midway between those of the film's equilibria with its two neighbouring solids. In rev-vdW-DF2's tests of this slab with Cl, CO and an adatom, a finer k-mesh than the energies' moved an energy of adsorption by up to 0.02 eV (1.8%), a wider cell (where the site was the same) by 0.03 eV (2.3%), and more held layers by 0.09 eV (7.4%), where the percentages are of those energies' mean size. Its outer atoms shift off their symmetric places, in patterns that lie within 0.02 eV a cell of one another. The film is taken to be this form of the crystal, though it may grow in another, or be amorphous.", "method": "Plane-wave PAW DFT in our DFT code. rev-vdW-DF2 made the structures and vibrations, from starts that learned potentials proposed, and r²SCAN+rVV10, optB88-vdW and RPBE are single points on those structures. optB88-vdW is close kin to rev-vdW-DF2, so their agreement shows little, and RPBE has no dispersion, so it binds large fragments too weakly. A star marks what is adsorbed. Each fragment is alone in its cell on a clean face, where a film that grows is crowded and rough. Energies are electronic, with no zero-point energy unless they say so. The slab is Mo24Si60, with its lowest 48 atoms held, in a cell of 1.24 nm² by 25 Å, with a dipole correction. Its k-mesh is 2×2 shifted for structures and 3×3 for energies, which are extrapolated from a Gaussian smearing of 0.2 eV. Each energy had a search for lower electronic states. rev-vdW-DF2's also tested for a magnet, and the other methods have spin only where it found one. Wavenumbers are with the slab held still, so by the reduced mass the stretch of a bond to one of its atoms is too low, by up to about half where that atom is much the lighter. Reactants and products are each at their lowest found, and apart, from runs that aren't among those timed here. Atoms count as bonded within 1.22 times the sum of their covalent radii plus 0.1 Å, and hollows of different stacking aren't told apart.", "search": "The learned potential PET-MAD began 18 scans and 40 guesses with the bonds half made, and refined the lowest, which it also tried at 24 other places. Another learned potential climbed from 32 copies of the lowest tops. DFT tried 3 of the lowest paths, and a lower one may exist. Moves between sites and conformers are taken to be faster than the step. One calculator jumped between all these structures, which is the likely cause of any warning on its trajectory's energy.", "known_errors": ["Against 15 barriers of small molecules on Ru, Rh, Ir and NiAl, derived from measurements (three are those of functionals that match molecular beams, one of them RPBE), the mean absolute error was 0.41 eV (46% of the mean size) in rev-vdW-DF2, 0.50 (55%) in r²SCAN+rVV10, 0.35 (39%) in optB88-vdW and 0.16 (18%) in RPBE. On average rev-vdW-DF2 put the 7 from the gas 0.56 eV (77%) too low, the 5 splittings on the surface 0.29 eV (31%) too low and the 3 recombinations 0.28 eV (22%) too high. In rev-vdW-DF2, 29 differences between them of over 0.2 eV (0.87 on average) were 58% off, and 86% had the right sign. So rev-vdW-DF2 missed our pass mark (0.2 eV and 25%, with differences under 50% off and 85% right in sign). RPBE met it. Trends between faces are barely tested. No measured case had a halogen, a precursor or a large ligand, or was on Mo or a silicide.", "A random 162 steps were searched again on PET-MAD alone, about three times as hard and from another seed. In rev-vdW-DF2 its top was over 0.1 eV lower (about 14% of a typical barrier) in 24, and that much higher in 11. Only 10 of the lower ones were converged saddles that lead to the products, and those were at most 0.5 eV lower.", "As a test of the program alone, VASP made r²SCAN+rVV10 single points on the same structures for 1099 steps of smaller fragments without spin. Its barriers differed from our DFT code's by a mean 0.004 eV (0.6% of their mean size), and by at most 0.03."], "outcome": "The top is a saddle that was converged on DFT's forces, with a negative curvature along its mode. DFT relaxations from its two sides gave the structures before and after it. Those could stop at 0.05 eV/Å, so either may be a shelf and no true minimum.", "top_above_the_reactants_eV": {"rev-vdW-DF2": 1.22, "r²SCAN+rVV10": 1.29, "optB88-vdW": 1.24, "RPBE": 1.38, "range": "0.16 eV, 12% of their mean size (0.07 eV without RPBE)"}, "reaction_energy_eV": {"rev-vdW-DF2": 0.27, "r²SCAN+rVV10": 0.21, "optB88-vdW": 0.27, "RPBE": 0.46, "range": "0.25 eV, 83% of their mean size (0.06 eV without RPBE)", "signs": "agree"}, "rates": {"about": "By transition-state theory, at kT/h over the highest in free energy of the top and the two sides, with no tunnelling, diffusion or count of equivalent paths. Where two fragments meet, a constant is per site, and is to be multiplied by both coverages. The adsorbate's atoms vibrate harmonically on a rigid slab, with imaginary modes and those under 50 cm⁻¹ raised to that, which understates the entropy of what is loosely bound.", "°C": [200, 300, 400], "forward": {"rev-vdW-DF2_zero_point_change_to_the_top_eV": -0.14, "rev-vdW-DF2_prefactor_over_the_top_at_300_°C_per_s": "3.3e+11", "log10_rate_constant_per_s": {"rev-vdW-DF2": [0.0, 2.0, 3.5], "r²SCAN+rVV10": [-0.7, 1.4, 3.0], "optB88-vdW": [-0.2, 1.8, 3.3], "RPBE": [-1.7, 0.6, 2.2], "range": [1.7, 1.4, 1.3], "range_without_RPBE": [0.7, 0.6, 0.5]}}, "backward": {"rev-vdW-DF2_zero_point_change_to_the_top_eV": -0.04, "rev-vdW-DF2_prefactor_over_the_top_at_300_°C_per_s": "1.1e+13", "log10_rate_constant_per_s": {"rev-vdW-DF2": [3.3, 5.0, 6.3], "r²SCAN+rVV10": [1.9, 3.9, 5.3], "optB88-vdW": [3.0, 4.8, 6.1], "RPBE": [3.5, 5.2, 6.4], "range": [1.6, 1.3, 1.1], "range_without_RPBE": [1.4, 1.1, 1.0]}}}, "in_rev-vdW-DF2": {"apart": {"CH3NH*": "N to 1 Si", "CH2NH*": "C to 1 Si; N to 1 Si", "H*": "H to 1 Si"}, "along_the_path": {"before": {"eV_against_the_top_on_the_structures_mesh": -1.23, "parting_C1–H4_Å": 1.1, "bonded": "N to 1 Si"}, "top": {"eV_against_the_top_on_the_structures_mesh": 0.0, "parting_C1–H4_Å": 1.8, "bonded": "H to 1 Si; N to 1 Si"}, "after": {"eV_against_the_top_on_the_structures_mesh": -0.47, "parting_C1–H4_Å": 4.58, "bonded": "H to 1 Si; N to 1 Si"}}, "at_the_top": {"bonds_to_the_slab_Å": {"H4–Si(s)": [1.64], "N5–Si(s)": [1.86]}, "own_bonds_Å": {"C1–H2": 1.09, "C1–H3": 1.09, "C1–N5": 1.33, "N5–H6": 1.02}, "bader_charge_e": -0.78, "bader_charges_e": {"C1": 0.53, "H2": 0.07, "H3": 0.09, "H4": -0.45, "N5": -1.4, "H6": 0.39}, "work_function_eV": {"clean": 4.58, "with_it": 3.86}, "largest_move_of_a_slab_atom_Å": 0.43, "wavenumbers_cm-1": "629i 119 177 271 306 441 547 753 842 975 1072 1260 1348 1391 1478 3016 3131 3384", "structure_Å": "C1 0.00 0.00 2.31; H2 -0.45 0.11 3.30; H3 0.65 0.79 1.93; H4 -1.38 0.88 1.58; N5 0.14 -1.21 1.79; H6 -0.40 -1.96 2.23; Si(s) -2.02 1.37 0.15; Si(s) 0.79 -1.57 0.07"}}, "run_times": ["a search for a fragment's poses with the learned potential PET-MAD (90 atoms): 285 s on 16 vCPUs (AMD EPYC).", "a search for a step's saddles with the learned potential PET-MAD (90 atoms): 705 s on 16 vCPUs (AMD EPYC).", "rev-vdW-DF2 search for a saddle and its ends in our DFT code, with the learned potential PET-MAD choosing the steps (90 atoms): 1,045 s on 16 vCPUs (AMD EPYC).", "rev-vdW-DF2 relaxation of a slab in our DFT code (84 atoms): 23 s on 16 vCPUs (AMD EPYC).", "rev-vdW-DF2 single point on a slab in our DFT code, with a search for lower electronic states, 3 runs (84 to 90 atoms): 16 to 239 s each on 16 vCPUs (AMD EPYC).", "r²SCAN+rVV10 single point on a slab in our DFT code, with a search for lower electronic states, 2 runs (84 to 90 atoms): 92 to 169 s each on 16 vCPUs (AMD EPYC).", "optB88-vdW single point on a slab in our DFT code, with a search for lower electronic states, 2 runs (84 to 90 atoms): 29 to 60 s each on 16 vCPUs (AMD EPYC).", "RPBE single point on a slab in our DFT code, with a search for lower electronic states, 2 runs (84 to 90 atoms): 41 to 45 s each on 16 vCPUs (AMD EPYC).", "searches for saddles and their ends with a learned potential, and not DFT (90 atoms): 31 s on one shared H100.", "rev-vdW-DF2 force constants of an adsorbate by finite differences in our DFT code (90 atoms): 668 s on 16 vCPUs (AMD EPYC)."]}